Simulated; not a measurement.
{"formula": "Li2CaNbF8", "space_group": "I-4", "property": "effective masses", "method": {"name": "r²SCAN without spin–orbit coupling or phonons, as the bare bands' conductivity masses, averaged over each edge's carriers at 300 K", "program": "The DFT code and BoltzTraP2 26.3.1"}, "notes": ["A carrier's mass is the harmonic mean over directions.", "The distance to the next band is the least at one k-point, among the states within 0.1 eV of the edge.", "A density-of-states mass is that of one band with both spins which would hold as many carriers.", "The moments are held in their order, which a real crystal may have lost at 300 K. Another order, even of nearly the same energy, can halve or double a heavy mass.", "Values are capped at 50 mₑ. A heavier mass is only rough, and the interpolation's noise can make it far too light.", "Coordinates of k are in the reciprocal axes of the conventional cell.", "The remaining notes are on the crystal's structure and ground state.", "r²SCAN can choose the wrong magnetic order, or give one to a crystal that really has none."], "caution": "Some of these results are doubtful; see the notes after them.", "values": {"electron_mass_mₑ": 8.6, "electron_masses_by_direction_mₑ": {"in the ab plane": 5.8, "along c": "over 50"}, "electron_density_of_states_mass_mₑ": 7.4, "effective_density_of_conduction_states_at_300_K_per_cm3": 5e+20, "conduction_bottom_at": "zone-boundary point k = (0.5, 0.5, 0)", "distance_to_the_next_conduction_band_of_its_spin_eV": 1.03, "distance_to_the_conduction_bottom_of_the_other_spin_eV": 0.61, "hole_mass_mₑ": "over 50", "hole_masses_by_direction_mₑ": {"in the ab plane": "over 50", "along c": "over 50"}, "hole_density_of_states_mass_mₑ": 24, "effective_density_of_valence_states_at_300_K_per_cm3": 2.9e+21, "valence_top_at": "Γ", "distance_to_the_next_valence_band_of_its_spin_eV": "over 3", "distance_to_the_valence_top_of_the_other_spin_eV": "over 3"}, "structure": {"cell": {"a": 5.092, "c": 10.363}, "sites": [["Li", "2a", 0, 0, 0], ["Li", "2c", 0, 0.5, 0.25], ["Ca", "2b", 0, 0, 0.5], ["Nb", "2d", 0, 0.5, 0.75], ["F", "8g", 0.1415, 0.2923, 0.9093], ["F", "8g", 0.1846, 0.7826, 0.3234]], "relaxed_in": "r²SCAN", "starting_structure": "a calculated one from the Open Quantum Materials Database"}, "ground_state": {"method": "r²SCAN", "program": "dft", "energy_above_hull_meV_per_atom": 0, "magnetic_order": "ferromagnetic", "kind_of_order_is_decided_in_this_method": false}, "notes_on_the_results": {"notes": ["Electrons, whose edge lies at the zone-boundary point k = (0.5, 0.5, 0): 5.77 mₑ in the ab plane and 1000 along c, with a harmonic mean of 8.64. Their density-of-states mass, that of one band with both spins which would hold as many carriers as all their valleys do, is 7.36 mₑ. At the edge's own wavevector, the next band of its spin lies 1.16 eV higher. Among the states within 0.1 eV of the edge, that vertical distance falls to about 1.03 eV. The other spin's edge lies about 0.61 eV higher.", "Holes, whose edge lies at Γ: 330 mₑ in the ab plane and 120 along c, with a harmonic mean of 210. Their density-of-states mass, that of one band with both spins which would hold as many carriers as all their valleys do, is 23.7 mₑ. At the edge's own wavevector, the next band of its spin lies 4.79 eV lower. Among the states within 0.1 eV of the edge, that vertical distance falls to about 4.60 eV. The other spin's edge lies about 4.62 eV lower.", "The gap of these bands, 1.62 eV, is well under HSE06's, 3.21, so their edges may be other states than the real ones, or have other shapes.", "The remaining notes are on the crystal's structure and ground state.", "The magnetic order is undecided, since the lowest states are too close to rank with confidence.", "The gap depends on the order: in r²SCAN and on the same k-points, another state, with opposed spins and no net moment, has a gap that is 0.09 eV wider.", "Without a U, the gap in r²SCAN of a compound with moments on an open d shell can be several times too narrow."], "on_the_method": {"known_error": "We have no test on magnets or on bands as narrow as its electrons' and holes', whose masses depend strongly on the functional, and whose real carriers often hop as small polarons."}}, "run_times": {"this_property": ["r²SCAN single point with band energies, 4 runs (12 atoms, 288 k-points, spin-polarised): from 12 s (bands at 67 k-points) to 28 s (bands at 320 k-points) on 16 vCPUs (Intel Xeon), summing to 86 s.", "BoltzTraP2, band interpolation and Boltzmann transport (12 atoms, 2 bands, 137 irreducible k-points): 4 s on 4 vCPUs (AMD EPYC).", "Together these used 23 vCPU-minutes."]}}